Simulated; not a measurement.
{"formula": "V2Pd3", "space_group": "I4/mmm", "property": "magnetic ordering temperature, exchange couplings and magnons", "method": {"name": "r²SCAN linear response, with a classical Monte Carlo", "program": "The DFT code and UppASD 6.0.2"}, "notes": ["The spins are turned slightly, with all the electrons free to relax, and the energy is mapped on E = −Σ J e·e over pairs of unit vectors, so a positive J favours parallel spins.", "The response is on a k-mesh of 784 points, with 112 empty bands and a smearing of 0.1 eV.", "The model leaves out anisotropy, which can hold a collinear order against a small gain.", "The Curie–Weiss temperature is much rougher than an ordering temperature, and can have the wrong sign where couplings compete.", "A coupling's neighbours are the number of such pairs that an atom of its first site has, on average.", "The remaining notes are on the crystal's structure and ground state.", "r²SCAN can give a metal moments that are too large, or that the real one lacks, and can choose the wrong order.", "r²SCAN's large moments on V made several metals' volumes over 5% too large in our tests."], "caution": "Some of these results are doubtful; see the notes after them.", "structure": {"cell": {"a": 2.751, "c": 19.212}, "sites": [["V", "4e", 0, 0, 0.3998], ["Pd", "2a", 0, 0, 0], ["Pd", "4e", 0, 0, 0.1956]], "relaxed_in": "r²SCAN", "starting_structure": "a calculated one from the Alexandria database"}, "values": {"neel_temperature_K": null, "mean_field_temperature_K": null, "curie_weiss_temperature_K": -783, "model_keeps_the_order": false, "magnon_bandwidth_meV": null, "mean_spins_with_what_they_induce_μB": {"V": 2.0}, "chief_couplings": [{"pair": "V–V", "distance_Å": 2.75, "neighbours": 2, "spins": "opposed", "J_meV": -59.1}, {"pair": "V–V", "distance_Å": 2.75, "neighbours": 2, "spins": "parallel", "J_meV": 12.4}, {"pair": "V–V", "distance_Å": 3.85, "neighbours": 1, "spins": "opposed", "J_meV": -12.4}, {"pair": "V–V", "distance_Å": 3.89, "neighbours": 4, "spins": "opposed", "J_meV": -11.6}, {"pair": "V–V", "distance_Å": 4.73, "neighbours": 2, "spins": "opposed", "J_meV": -7.8}, {"pair": "V–V", "distance_Å": 4.73, "neighbours": 2, "spins": "parallel", "J_meV": -4.9}, {"pair": "V–V", "distance_Å": 5.5, "neighbours": 2, "spins": "parallel", "J_meV": -15.4}, {"pair": "V–V", "distance_Å": 5.5, "neighbours": 2, "spins": "parallel", "J_meV": 4.8}, {"pair": "V–V", "distance_Å": 6.08, "neighbours": 4, "spins": "half opposed", "J_meV": -1.2}, {"pair": "V–V", "distance_Å": 6.15, "neighbours": 4, "spins": "parallel", "J_meV": -1.8}, {"pair": "V–V", "distance_Å": 6.15, "neighbours": 4, "spins": "opposed", "J_meV": -0.7}, {"pair": "V–V", "distance_Å": 6.72, "neighbours": 2, "spins": "opposed", "J_meV": 3.0}, {"pair": "V–V", "distance_Å": 6.72, "neighbours": 2, "spins": "opposed", "J_meV": 0.0}]}, "ground_state": {"method": "r²SCAN", "program": "dft", "energy_above_hull_meV_per_atom": 36, "magnetic_order": "antiferromagnetic"}, "notes_on_the_results": {"notes": ["In this calculation it is a metal.", "All of one atom's couplings add up to: V +191 meV. In such a sum each counts as positive where it favours this order. The model fades them out between 7 and 14 Å, and each sum is of the faded ones, though the chief couplings are given whole. Pairs that the crystal's symmetry relates have different couplings in this order, which no Heisenberg model on a rigid lattice would give. One cause may be that the order strains the cell, so that the pairs' lengths differ from those listed by up to 0.04 Å. The couplings are therefore averaged for all but the magnons, and then add up to: V +42.8 meV. In the model, parallel spins lie 123 meV per spin above this order, with the structure held.", "Cooled in UppASD, the model ends in a spiral or canted state, 6.8 meV per spin below this order. That gain is 24.1% of the cooled state's energy. In that state the V–V pairs at 2.75 Å that are parallel in this order have a mean cosine of −1.00, and the V–V pairs at 3.89 Å that are opposed in this order have a mean cosine of +1.00.", "In a classical Monte Carlo (UppASD) the cooled state orders at 54 K, against 218 K in mean field. Since that state isn't the collinear order that was calculated, neither of its temperatures is given as a value. Couplings from small turns may not hold so far from the calculated order, so they suggest only that turning some spins would lower it. In one direction its order has next to no stiffness, since its layers or chains are hardly coupled or since couplings cancel, and a lone layer or chain of such spins never quite orders. So the Monte Carlo's figure is only an estimate: the temperature at which the order spreads across the finite sample that was simulated, or across one of its layers. Whether and where the real crystal orders would depend on its anisotropy and on quantum fluctuations, which are left out.", "The remaining notes are on the crystal's structure and ground state.", "In its magnetic order, a distortion strains the crystal by up to 0.8%, which is averaged out in the structure that is given."]}, "run_times": {"this_property": ["r²SCAN single point (10 atoms, 120 k-points, spin-polarised, light settings): 8 s on 4 vCPUs (AMD EPYC).", "r²SCAN single point with exchange couplings (10 atoms, 784 k-points, spin-polarised): 72 min on 16 vCPUs (AMD EPYC).", "UppASD, classical Heisenberg Monte Carlo temperature scan with the model's ground state and spin waves (4 spins and 626 couplings per cell, supercells of some thousands of spins): 61 s on 16 vCPUs (AMD EPYC).", "Together these used 19 vCPU-hours."]}}